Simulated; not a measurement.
{"formula": "TiPtAuAl", "space_group": "F-43m", "property": "Bader charges", "method": {"name": "r²SCAN, with Bader's analysis of the density", "program": "our DFT code", "known_error": "In our tests on over 100 crystals, our DFT code's and VASP's mean charges of an element differed by 0.01 e in the median, and by about 0.3 e at most, in perchlorates, where our DFT code's match a calculation with all the electrons."}, "notes": ["A Bader charge is not an oxidation state: in a salt it's usually smaller, and in an alloy it also counts how the atoms share the space.", "Our own script averages the atoms' charges, and gives any maximum of the density on a bond between two like atoms of a non-metal or metalloid to those atoms.", "Electrons between the atoms, as in an electride, count as an atom's unless the density has a maximum there.", "The values leave out spin–orbit coupling."], "values": {"mean_charges_e": {"Ti": 1.57, "Pt": -1.94, "Au": -1.44, "Al": 1.81}, "mean_basin_volumes_Å3": {"Ti": 9.5, "Pt": 24.3, "Au": 22.5, "Al": 7.0}}, "structure": {"cell": {"a": 6.324}, "sites": [["Ti", "4a", 0, 0, 0], ["Pt", "4c", 0.25, 0.25, 0.25], ["Au", "4d", 0.75, 0.75, 0.75], ["Al", "4b", 0.5, 0.5, 0.5]], "relaxed_in": "r²SCAN", "starting_structure": "a calculated one from the Alexandria database"}, "ground_state": {"method": "r²SCAN", "program": "our DFT code", "energy_above_hull_meV_per_atom": 105, "magnetic_order": "none"}, "run_times": {"this_property": ["Our DFT code, r²SCAN single point with Bader charges (4 atoms, 15×15×15 k-mesh): 12 s on 4 vCPUs (AMD EPYC)."]}}